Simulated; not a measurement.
{"material": "amorphous SiO₂/largely crystalline HfO₂ with an oxide layer of 50% Nb and 50% W", "family": "dipole layers between amorphous silica and largely crystalline hafnia", "design": {"dopant": "W", "codopant": "Nb", "share": 50}, "added_cations_1e14_per_cm2": {"Nb": 3.63, "W": 3.63}, "method": "Learned potentials made this structure. NEP89 quenched the two films, and PET-MAD relaxed them, and then, with every mass set to 25 u, melted the middle of the stack at 5000 K, held it at 3200 K for 4.5 ps, cooled it to 1400 K in 9 ps and then to 100 K, and relaxed it. r²SCAN at 500 eV (PAW, Γ point, dipole correction) then relaxed it for up to 12 steps, towards 0.12 eV/Å. Atoms tagged 0 stayed where the potentials put them, and those tagged 2 moved as one body. The undoped stacks' and crystalline oxides' values were calculated beforehand in the DFT code, with the same PAW files. A threshold shift is the vacuum step of a blank, which is the same stack with a layer of HfO₂, less this stack's.", "check_against_measurements": "This method missed its check: for six elements, differences between mean shifts were 0.32 V off, where 0.25 was allowed and predicting no change gives 0.44. That supports a large change's direction, and not its size. The other quantities are unchecked. No measured shift was compared for Nb. No measured shift was compared for W.", "limits": "There is no silicon channel, gate metal or fixed charge, and the layer was put at the interface by hand. The potentials have no explicit long-range electrostatics. PET-MAD's energies favour large dipoles more than r²SCAN's do, so it probably exaggerates differences between layers. The slab's free faces can set its gap. The melt's height is fixed by an assumed volume for each oxide, which the added thickness mostly repeats.", "note": "This is one small glass. Its step scatters from glass to glass by 0.6 to 1.2 V, depending on the layer, so only the mean of many is a prediction. A state's shares are as the DFT code divides it among the atoms, and another division would give other shares.", "zero_of_the_shifts": "The blank only adds HfO₂ to HfO₂, which should shift nothing, yet its vacuum step lies 0.26 ± 0.05 V from that of the stack with no layer, for an unknown cause. So the zero of these shifts is unsure by about that much, and those from the blank were mostly more negative than the measured ones. This layer's mean shift is negative from the blank and positive from the stack with no layer, so the calculation doesn't show which way it moves a threshold.", "threshold_shift_of_all_cells_V": {"mean": -0.251, "standard_error": 0.067, "cells": 125, "mean_from_the_stack_with_no_layer": 0.015}, "r2SCAN": {"vacuum_step_hafnia_less_silica_eV": -0.405, "slab_gap_eV": 2.461, "highest_filled_state_shares": {"O": 0.95, "Si": 0.0, "Hf": 0.05, "W": 0.0, "Nb": 0.0}, "lowest_empty_state_shares": {"O": 0.38, "Si": 0.02, "Hf": 0.0, "W": 0.56, "Nb": 0.04}, "threshold_shift_V": -1.183, "largest_force_left_eV_per_angstrom": 0.684, "dopants": {"Nb": {"effective_coordination_number": 4.88, "oxygen_bond_angstrom": 1.941, "share_of_its_oxygens_on_Si": 0.13, "share_of_its_oxygens_on_Hf": 0.27}, "W": {"effective_coordination_number": 4.51, "oxygen_bond_angstrom": 1.837, "share_of_its_oxygens_on_Si": 0.21, "share_of_its_oxygens_on_Hf": 0.26}}, "Si_O_Si_bridges": 45, "oxygens_on_one_Si": 6, "O_O_bonds": 0}, "structure_from_the_learned_potentials": {"cell_angstrom": [10.5, 10.5, 30.0], "elements": "O Si O O Si O O O O O O O Si Si O O Si Si O O Si O O O O O O Si Si O Si Si O Si Si Si O Si O O O Si Si O O O O O Si Si O O Si Si O O O O O O Si O O O O Si O O O O Si O O O O Hf O O Hf O O O O O O O Hf O O O O O O Hf O O O O Hf O O O Hf Hf O O Hf Hf O O O O O O O O Hf O Hf O Hf Hf O Hf O Hf O Hf O Hf Hf O Hf O O Hf O Hf Hf O O Hf O Hf O W O O O O Nb O W O Nb O O W Nb O O O O O O O O O Nb O O W O O", "tags": "111010100010011100000100100111111011000101011111000100100001010010110010122222112211112221212122112212111122211111121222122221212111212122211211111111111111111111111111111111", "positions_angstrom": [[2.594, 5.219, 10.079], [1.354, 7.977, 11.563], [10.315, 1.707, 10.753], [10.174, 3.996, 5.1], [4.719, 1.971, 11.111], [6.128, 1.006, 5.578], [5.718, 1.223, 10.109], [4.032, 7.667, 8.202], [0.287, 7.834, 7.416], [8.171, 8.088, 7.766], [3.65, 0.897, 11.69], [9.475, 1.37, 5.492], [5.433, 10.312, 6.472], [3.019, 3.868, 9.288], [9.56, 8.62, 9.764], [8.56, 10.382, 11.504], [9.619, 8.668, 8.166], [2.504, 10.096, 6.734], [2.319, 4.42, 5.479], [2.261, 8.677, 5.932], [0.765, 8.012, 5.872], [6.82, 6.817, 9.814], [1.303, 0.606, 6.361], [10.314, 9.224, 5.261], [7.957, 7.838, 11.851], [5.412, 8.695, 6.155], [7.575, 3.194, 5.402], [2.152, 5.11, 11.647], [3.735, 9.79, 11.98], [4.147, 3.182, 10.22], [6.939, 6.671, 11.405], [8.734, 1.348, 10.841], [10.096, 4.152, 9.729], [4.936, 7.294, 6.897], [4.644, 5.896, 13.208], [0.593, 3.072, 10.411], [6.409, 2.52, 7.705], [6.594, 1.3, 8.766], [6.242, 6.45, 7.344], [1.772, 2.815, 9.316], [8.523, 5.543, 8.324], [9.075, 8.87, 11.296], [10.264, 0.127, 6.145], [8.104, 1.325, 9.346], [1.224, 3.771, 11.748], [2.359, 8.96, 12.4], [5.478, 6.753, 12.078], [4.382, 9.548, 13.457], [9.132, 2.937, 5.809], [0.816, 5.0, 5.732], [6.099, 10.469, 7.955], [1.887, 8.007, 10.022], [6.217, 2.586, 6.079], [9.75, 4.507, 8.198], [1.343, 6.44, 12.038], [9.269, 3.171, 7.413], [0.504, 5.069, 7.331], [4.152, 6.164, 6.021], [0.719, 6.55, 5.168], [4.13, 9.156, 10.504], [3.755, 4.588, 6.252], [3.457, 4.993, 12.569], [2.544, 9.824, 8.326], [3.454, 4.271, 7.815], [6.372, 9.527, 19.303], [7.463, 6.754, 8.337], [5.587, 2.571, 12.343], [8.056, 2.508, 11.764], [3.888, 0.28, 6.332], [4.923, 3.544, 5.753], [3.193, 8.633, 9.245], [9.679, 10.195, 7.608], [5.938, 7.657, 17.433], [2.824, 2.47, 22.88], [0.098, 2.462, 23.074], [4.228, 7.712, 23.37], [2.856, 0.713, 24.831], [8.108, 0.714, 24.831], [0.002, 4.289, 19.535], [3.988, 0.673, 21.167], [0.092, 5.958, 23.079], [8.102, 4.213, 24.845], [6.703, 4.284, 21.009], [6.466, 2.489, 19.325], [10.294, 2.486, 15.573], [1.23, 5.993, 19.219], [9.475, 4.209, 23.37], [2.852, 4.21, 24.84], [0.418, 0.707, 24.889], [9.296, 2.432, 19.324], [2.816, 5.956, 22.883], [3.976, 4.199, 21.21], [8.066, 5.956, 22.884], [7.866, 5.938, 20.756], [8.075, 2.472, 22.884], [0.099, 9.457, 23.071], [3.534, 8.525, 16.518], [3.98, 7.823, 21.167], [1.566, 2.461, 24.462], [8.105, 7.71, 24.835], [9.266, 5.98, 19.295], [5.664, 7.716, 24.9], [5.255, 7.764, 19.388], [10.415, 0.686, 19.526], [1.945, 9.938, 15.357], [9.245, 4.229, 21.214], [4.228, 4.213, 23.369], [6.817, 2.464, 24.467], [5.345, 9.461, 23.078], [1.323, 9.437, 19.121], [9.225, 0.687, 21.24], [5.138, 3.937, 17.374], [1.439, 7.764, 20.979], [1.467, 4.185, 20.948], [3.798, 9.455, 19.012], [0.414, 7.71, 24.895], [5.265, 4.195, 19.508], [5.668, 0.713, 24.892], [9.48, 7.708, 23.367], [5.661, 4.213, 24.898], [7.821, 9.46, 20.762], [4.234, 0.715, 23.366], [2.853, 7.71, 24.837], [6.812, 5.962, 24.47], [5.349, 2.465, 23.077], [7.856, 2.478, 20.778], [5.342, 5.964, 23.083], [2.646, 9.471, 20.76], [2.823, 9.46, 22.881], [2.621, 5.987, 20.73], [0.012, 7.682, 19.523], [0.089, 4.114, 17.377], [1.565, 9.457, 24.462], [5.376, 1.065, 17.449], [8.075, 9.46, 22.882], [2.614, 2.484, 20.74], [0.411, 4.208, 24.896], [9.485, 0.709, 23.364], [6.815, 9.462, 24.464], [1.265, 2.551, 18.986], [9.527, 8.72, 14.789], [1.561, 5.957, 24.466], [9.236, 7.691, 21.211], [5.34, 0.772, 19.511], [6.748, 0.729, 21.052], [7.168, 6.394, 17.047], [1.462, 7.456, 14.714], [4.076, 6.0, 19.331], [4.943, 2.332, 15.091], [8.018, 3.507, 14.282], [3.119, 8.596, 14.693], [8.759, 7.231, 16.956], [10.37, 7.518, 15.63], [2.623, 3.217, 16.345], [2.227, 9.753, 17.345], [7.95, 4.459, 17.022], [6.695, 7.622, 20.839], [4.422, 2.419, 16.71], [9.33, 4.112, 15.89], [0.459, 0.569, 17.443], [1.448, 0.752, 20.871], [6.619, 5.798, 18.939], [4.048, 6.899, 14.28], [6.776, 6.167, 15.401], [5.728, 4.747, 13.636], [9.903, 5.721, 15.098], [7.525, 5.155, 11.816], [9.273, 9.454, 19.321], [1.119, 2.352, 17.001], [3.946, 2.508, 19.256], [0.664, 8.154, 17.168], [7.012, 3.685, 12.842], [10.451, 8.575, 12.051], [2.864, 1.017, 17.224]]}, "structure_after_r2SCAN": {"cell_angstrom": [10.5, 10.5, 30.0], "elements": "O Si O O Si O O O O O O O Si Si O O Si Si O O Si O O O O O O Si Si O Si Si O Si Si Si O Si O O O Si Si O O O O O Si Si O O Si Si O O O O O O Si O O O O Si O O O O Si O O O O Hf O O Hf O O O O O O O Hf O O O O O O Hf O O O O Hf O O O Hf Hf O O Hf Hf O O O O O O O O Hf O Hf O Hf Hf O Hf O Hf O Hf O Hf Hf O Hf O O Hf O Hf Hf O O Hf O Hf O W O O O O Nb O W O Nb O O W Nb O O O O O O O O O Nb O O W O O", "tags": "111010100010011100000100100111111011000101011111000100100001010010110010122222112211112221212122112212111122211111121222122221212111212122211211111111111111111111111111111111", "positions_angstrom": [[2.625, 5.288, 10.089], [1.517, 8.082, 11.609], [10.303, 1.79, 10.821], [10.174, 3.996, 5.1], [4.784, 2.111, 11.095], [6.128, 1.006, 5.578], [5.702, 1.266, 10.091], [4.032, 7.667, 8.202], [0.287, 7.834, 7.416], [8.171, 8.088, 7.766], [3.716, 1.016, 11.662], [9.475, 1.37, 5.492], [5.433, 10.312, 6.472], [3.021, 3.926, 9.301], [9.631, 8.589, 9.758], [8.602, 10.342, 11.481], [9.619, 8.668, 8.166], [2.504, 10.096, 6.734], [2.319, 4.42, 5.479], [2.261, 8.677, 5.932], [0.765, 8.012, 5.872], [6.902, 6.832, 9.832], [1.303, 0.606, 6.361], [10.314, 9.224, 5.261], [8.162, 7.738, 11.86], [5.412, 8.695, 6.155], [7.575, 3.194, 5.402], [2.232, 5.203, 11.671], [3.928, 9.914, 11.827], [4.196, 3.276, 10.166], [7.078, 6.617, 11.413], [8.733, 1.36, 10.924], [10.103, 4.189, 9.736], [4.936, 7.294, 6.897], [4.806, 5.962, 13.176], [0.601, 3.142, 10.469], [6.409, 2.52, 7.705], [6.594, 1.3, 8.766], [6.242, 6.45, 7.344], [1.782, 2.868, 9.378], [8.523, 5.543, 8.324], [9.193, 8.855, 11.297], [10.264, 0.127, 6.145], [8.086, 1.379, 9.422], [1.258, 3.89, 11.776], [2.601, 9.069, 12.356], [5.591, 6.789, 12.009], [4.792, 9.621, 13.17], [9.132, 2.937, 5.809], [0.816, 5.0, 5.732], [6.099, 10.469, 7.955], [1.994, 8.049, 10.058], [6.217, 2.586, 6.079], [9.75, 4.507, 8.198], [1.465, 6.551, 12.092], [9.269, 3.171, 7.413], [0.504, 5.069, 7.331], [4.152, 6.164, 6.021], [0.719, 6.55, 5.168], [4.258, 9.264, 10.365], [3.755, 4.588, 6.252], [3.553, 5.111, 12.588], [2.544, 9.824, 8.326], [3.454, 4.271, 7.815], [7.326, 10.124, 18.9], [7.463, 6.754, 8.337], [5.614, 2.829, 12.254], [8.066, 2.389, 12.001], [3.888, 0.28, 6.332], [4.923, 3.544, 5.753], [3.246, 8.665, 9.225], [9.679, 10.195, 7.608], [6.53, 8.097, 17.03], [3.776, 3.112, 22.498], [1.051, 3.104, 22.692], [5.18, 8.353, 22.988], [3.809, 1.355, 24.449], [9.06, 1.356, 24.449], [0.924, 4.933, 19.11], [4.921, 1.333, 20.804], [1.044, 6.6, 22.697], [9.054, 4.854, 24.464], [7.63, 4.903, 20.669], [7.391, 3.104, 18.98], [11.292, 3.164, 15.098], [2.155, 6.622, 18.834], [10.427, 4.85, 22.988], [3.804, 4.852, 24.458], [1.37, 1.349, 24.508], [10.225, 3.067, 18.939], [3.768, 6.598, 22.501], [4.911, 4.796, 20.83], [9.018, 6.598, 22.502], [8.799, 6.566, 20.378], [9.027, 3.114, 22.502], [1.051, 10.098, 22.689], [4.127, 8.919, 16.336], [4.913, 8.455, 20.792], [2.518, 3.103, 24.08], [9.057, 8.351, 24.453], [10.179, 6.628, 18.893], [6.616, 8.358, 24.518], [6.148, 8.397, 19.063], [11.337, 1.345, 19.141], [2.604, 10.352, 15.082], [10.18, 4.87, 20.808], [5.18, 4.854, 22.988], [7.769, 3.106, 24.085], [6.297, 10.103, 22.696], [2.241, 10.094, 18.718], [10.168, 1.345, 20.854], [6.098, 4.504, 16.94], [2.385, 8.41, 20.581], [2.393, 4.81, 20.547], [4.769, 10.131, 18.708], [1.366, 8.352, 24.513], [6.2, 4.798, 19.192], [6.62, 1.354, 24.51], [10.432, 8.349, 22.985], [6.613, 4.854, 24.517], [8.764, 10.072, 20.384], [5.186, 1.356, 22.984], [3.805, 8.351, 24.455], [7.764, 6.604, 24.088], [6.302, 3.107, 22.695], [8.803, 3.105, 20.411], [6.294, 6.606, 22.702], [3.57, 10.118, 20.389], [3.775, 10.102, 22.5], [3.529, 6.611, 20.352], [0.922, 8.306, 19.156], [0.912, 4.68, 16.952], [2.517, 10.099, 24.08], [6.346, 1.673, 17.113], [9.027, 10.102, 22.501], [3.55, 3.128, 20.341], [1.363, 4.85, 24.514], [10.437, 1.351, 22.983], [7.767, 10.103, 24.082], [2.228, 3.232, 18.54], [10.208, 9.451, 14.658], [2.513, 6.598, 24.084], [10.157, 8.329, 20.832], [6.274, 1.359, 19.192], [7.683, 1.334, 20.687], [7.733, 6.826, 16.625], [1.941, 7.827, 14.565], [4.983, 6.596, 18.984], [6.272, 2.708, 14.73], [8.565, 3.926, 14.167], [3.613, 8.782, 14.524], [9.231, 7.817, 16.573], [10.854, 8.118, 15.466], [3.683, 3.736, 15.844], [3.076, 10.422, 16.952], [8.777, 5.038, 16.731], [7.626, 8.246, 20.477], [5.449, 2.971, 16.292], [10.025, 4.629, 15.461], [1.383, 1.289, 17.036], [2.384, 1.408, 20.459], [7.485, 6.399, 18.613], [4.372, 7.023, 14.278], [7.354, 6.56, 14.979], [5.879, 4.896, 13.728], [10.407, 6.293, 14.785], [7.557, 5.082, 11.835], [10.208, 10.117, 18.955], [2.047, 3.042, 16.545], [4.878, 3.115, 18.826], [1.178, 8.675, 16.976], [7.145, 3.698, 13.06], [10.614, 8.72, 12.029], [3.893, 1.566, 16.745]]}, "run_times": ["melt and quench of 2 cells with the learned potential PET-MAD, 64 runs (174 atoms): 2,181 to 5,642 s each on 4 vCPUs (AMD EPYC, Intel Xeon).", "r²SCAN relaxation, 128 runs (174 atoms): 111 to 949 s each on 16 vCPUs (AMD EPYC, Intel Xeon).", "HSE06 single point, 4 runs (174 atoms): 442 to 530 s each on 16 vCPUs (AMD EPYC)."]}